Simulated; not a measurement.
{"formula": "Sr2MgH6", "space_group": "P-3m1", "property": "point defect", "of": {"defect": "interstitial Mg"}, "method": {"name": "HSE06 supercell at one k-point, with the atoms held where r²SCAN left them after a search in PBEsol, and corrected for its size", "program": "VASP 6.6.1, with our DFT code for the band gap and the permittivities, and pydefect 0.10.1 for the correction"}, "notes": ["Charges from +2 to 0 were calculated, in a supercell of 54 atoms whose images lie 9.5 Å apart. There, at one mean-value k-point, away from Γ, VASP relaxed eight defect structures with PBEsol, and then, with r²SCAN, the best at each charge that the defect held. A relaxation stops, often at its first step in the second functional, once it is predicted to gain under 4 meV more in the first or 8 meV in the second, and that gain is counted. One that runs out of steps may have up to 50 meV left. The size correction (after Kumagai and Oba) uses a static permittivity of 11.9 to 17.2 by axis.", "Only its likeliest places were calculated, so a lower one may have been missed. Only the nearest neighbours are listed, so longer bonds may be left out.", "The remaining notes are on the crystal's structure and ground state.", "The gap in r²SCAN is typically 20 to 30% too narrow, by our tests."], "caution": "Some of these results are doubtful; see the notes after them.", "structure": {"cell": {"a": 5.471, "c": 4.187}, "sites": [["Sr", "2d", "1/3", "2/3", 0.2636], ["Mg", "1a", 0, 0, 0], ["H", "6i", 0.1767, 0.8233, 0.7652]], "relaxed_in": "r²SCAN", "starting_structure": "a calculated one from the Materials Project"}, "values": {"host_band_gap_eV": 3.72, "stable_charges": [2, 1, 0], "further_charges_may_be_stable": true, "transition_levels": [{"charges": "+2/+1", "above_valence_band_eV": 3.62, "below_conduction_band_eV": 0.1, "kind": "shallow donor"}, {"charges": "+1/0", "above_valence_band_eV": 3.7, "below_conduction_band_eV": 0.03, "kind": "shallow donor"}]}, "ground_state": {"method": "r²SCAN", "program": "our DFT code", "energy_above_hull_meV_per_atom": 5, "magnetic_order": "none"}, "notes_on_the_results": {"notes": ["VASP then ran HSE06 on two of the defect's structures and on the perfect cell, with the atoms held. Those are the states that were stable in r²SCAN or might become so, and the hybrid hasn't tested any other charge. The valence-band top is the perfect cell's highest level, moved by r²SCAN's step from its k-point to the true top, and the gap of 3.7 eV is HSE06's by our DFT code.", "As the Fermi level rises through the gap, the defect's charge goes from +2 to +1, then 0. (+2/+1) is shallow: no deeper state of its electron was found, and a hydrogen-like model with a calculated band mass of 0.43 free-electron masses binds it by roughly 0.1 eV. (+1/0) is shallow: no deeper state of its electron was found, and a hydrogen-like model with a calculated band mass of 0.43 free-electron masses binds it by roughly 0.025 eV. No negative state was found to be stable in the gap.", "Counting from the valence-band top, the study from r²SCAN's energies, in the same gap, has (+2/+1) shallow, about 0.1 eV from the conduction-band bottom by a hydrogen-like model; (+1/0) shallow, about 0.025 eV from the conduction-band bottom by a hydrogen-like model.", "At a charge of +2, it has 6 H at 1.94 Å, and 2 Mg atoms have moved 1.7 Å away from it.", "In HSE06 some of the charge is in a band at a charge of +1, so that state is left out.", "At a charge of 0 at least one starting structure didn't settle, or rearranged the whole cell, and is left out. No run was made at a negative charge, since the search stops where PBEsol shows no level of the defect's own for more electrons, so such a state isn't ruled out.", "These further numbers aren't settled. A state at a charge of +1 isn't counted, since some of the charge is in a band. If it is counted, then by HSE06's own states, at +2 and +1, (+2/+1) lies 0.04 eV inside the conduction band. The energy of so spread an electron depends on the cell. At its one k-point, the perfect crystal's lowest empty level lies 0.61 eV above the conduction-band bottom, and the electron gains up to 0.20 eV by exchange with itself.", "A shallow level's depth isn't the hybrid's own, since the model takes its mass and permittivity from the study in r²SCAN. HSE06 often makes so wide a gap too narrow, by a few tenths of an eV or, in the widest, by over 2 eV, so levels may lie further from one edge or both than is given, and one just inside the true gap may be missed."], "on_the_method": {"known_error": "This sort of defect wasn't checked systematically, but donors' levels deeper than 0.1 eV were 0.3 eV from measured ones on average, and anion vacancies' 0.5 eV."}}, "run_times": {"this_property": ["Our DFT code, r²SCAN single point (9 atoms, 150 k-points): 7 s on 4 vCPUs (Intel Xeon).", "Our DFT code, HSE06 single point with band energies (9 atoms, 60 k-points, bands at 2 k-points): 7 s on 16 vCPUs (Intel Xeon).", "Our DFT code, r²SCAN single point with band energies (9 atoms, 189 k-points, bands at 4 k-points): 6 s on 4 vCPUs (Intel Xeon).", "Our DFT code, r²SCAN DFPT Γ-point phonons, permittivity and Born charges with their ground state (9 atoms, 150 k-points, further k-points of its own for the field's response): 10 s on 16 vCPUs (AMD EPYC).", "pydefect, finite-size charge corrections, 9 runs: 2 to 3 s each on 4 vCPUs, summing to 20 s.", "Its runs, timed or not, include those on the perfect crystal, and the semilocal search for the defect's structures."]}}